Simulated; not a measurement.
{"title": "A matched pair for the selective deposition of Mo: Mo(NMe₂)₄, with SiMe₃(NMe₂) as the inhibitor, on TiN(100) and on Al₂O₃", "precursor": "Mo(NMe₂)₄ [tetrakis(dimethylamido)molybdenum]", "inhibitor": "SiMe₃(NMe₂) [(dimethylamino)trimethylsilane]", "co-reactant": "H₂ [hydrogen]", "series": ["Selective deposition: each precursor, after SiMe₃(NMe₂) [(dimethylamino)trimethylsilane], on two surfaces. The first is bare TiN(100), and the second is amorphous Al₂O₃ with 7.2 OH per nm²", "Selective deposition: Mo(NMe₂)₄ [tetrakis(dimethylamido)molybdenum], after each inhibitor, on two surfaces. The first is bare TiN(100), and the second is amorphous Al₂O₃ with 7.2 OH per nm²"], "method": "Plane-wave PAW DFT, on periodic slabs. Learned potentials quenched any glass and proposed the poses and paths, and r²SCAN+rVV10 refined the lowest, so it gives the structures, bond lengths and charges. The other functionals' energies are single points on those structures, with hybrids only where the slab has a gap. A lower pose or path may exist, and only a few sorts of first reaction were searched. On a layer those were up to three sorts at what is left of the surface, and one attack on the inhibitor.", "known_errors": "Such calculations failed our test of whether they predict a measured selectivity. A kinetic rule, which we fixed beforehand, turned their energies into a call of growth on one surface, on the other, or with no selectivity. It was right for 22 of 50 published cases (44%), where always saying “no selectivity” is right for 25. Of the 25 selective cases it got 6 and had 3 backwards, and it called 9 of the other 25 selective. Where all the functionals agreed it was right for 19 of 38. On 24 further cases it got 11, as does that same guess. This tests the slabs, the energies and that rule together, and says nothing of any one energy's accuracy. The simpler comparisons of rates that are given here weren't tested themselves, and neither they nor the methods' agreement should be read as a forecast of whether or where a film grows. Each surface is one small, ideal patch, which is taken to stay as it is. A rate is that of the most reactive site that was found, however scarce, so a face with few such sites can seem as reactive as one with many. Steps, grain boundaries, dirt, later reactions, the precursor's decomposition in the gas and the growth of nuclei are left out, so a ratio of first steps' rates isn't a film's selectivity. This method's transition states missed our check against measurements: r²SCAN+rVV10 put 18 of 19, mostly of small molecules on silicon and metals, lower against the gas than experiments do, and was off by 0.38 eV on average (76% of their mean size, or 3.7 decades in a rate at 250 °C), and rev-vdW-DF2 by 0.30 eV (59%). A second check judged r²SCAN+rVV10's mean errors by pass marks that we fixed beforehand. Its measurements are mostly of small molecules, and its desorptions mostly of weakly bound ones, near 200 K. The 55 free-energy barriers to desorption from metals were 22% off, mostly too high, which passes, but is no better than guessing one value for all (rev-vdW-DF2 was 30% off, mostly too low, and misses). Without Au and Ag r²SCAN+rVV10's error is 32%, which would miss. The 31 on bare oxides and graphite were 18% off, which passes (rev-vdW-DF2 was 29% off, and misses). The 20 prefactors of desorption were 1.5 decades off, mostly too high, which only just passes, but is no better than guessing one value for all. The 16 free-energy barriers to a first reaction on metals were 26% off, mostly too low, which misses (rev-vdW-DF2 was 26% off, mostly too low, and misses). The 14 free-energy barriers to a layer's decomposition on metals were 51% off, mostly too high, which misses, and is no better than guessing one value for all (rev-vdW-DF2 was 50% off, and misses). The worst was four times too high, in a perfect layer that left its fragments no free site, and 3 more layers gave no value. The 10 chances that a precursor reacts at a collision were 4.2 decades off, too high in 8, which misses, and is no better than guessing one value for all (rev-vdW-DF2 was 4.0 decades off, too high in 8, and misses). About half of those references are our estimates from the dose that saturates a face, whereas the calculation is for its best site. The 12 chances that H₂ or CH₄ reacts at a collision with a metal were 1.6 decades off, too high in 12, which passes (rev-vdW-DF2 was 1.0 decades off, too high in 10, and passes). The 43 full layers' densities were 27% off, which misses. On metals the outcome was right for 42 of 43 molecules that react on heating, and 18 of 27 that leave whole, which misses. Another 5 of its slowest cases hadn't ended. No rate was checked for a precursor of Mo, Ru or Hf, on a native oxide, or for any precursor on a layer. The Al₂O₃ slab isn't in its lowest form. The values here count from the slab as it was prepared, unless they say otherwise.", "definitions": "Energies are electronic ones, in eV, with no zero-point term. A binding energy, a top and a reaction energy count from the surface and the molecule apart, and are negative where they lie lower. A reaction's top is its highest saddle, or what stands in for one, and its products may lie higher still. Its barrier is that top above the whole molecule's bound state, as it's given. No barrier was searched between that state and the gas or a path's start, so the desorption barrier is taken as the binding's size. A reaction's values are those of the site where its path was followed, and its product may lie lower at another. A table of the fastest reaction's rates takes each method's own fastest at each temperature. But on a layer each reaction's way in from the gas was followed too, and gives the top where it's the harder step. A layer's loss counts from the intact layer, with any co-reactant apart. It's that of one of the better-held molecules, so a weaker one may go sooner, and the last ones later. A method that has no value for it is given r²SCAN+rVV10's in the fates. Those and the uptakes are a freshly dosed layer's, before any co-reactant. A star marks what is bound to the surface, and ·H a molecule or ligand that has taken up a hydrogen.", "rates": {"about": "Rates are by transition-state theory, from each named method's energies on r²SCAN+rVV10's structures, with a value for each temperature. The spread is the range of the methods' logarithms. rev-vdW-DF2 and optB88-vdW are close kin, so their agreement shows little. Gases are ideal, with their translation, rigid rotation, symmetry number and spin. Calculated vibrations are r²SCAN+rVV10's harmonic ones, of the whole molecule and of the surface's light atoms that it engages. A small imaginary one counts as real, and any under 50 cm⁻¹ is raised to that. Estimated vibrations come from a rule of ours, which turns a gas's rigid motions into soft vibrations and is fitted to calculated ones, so their prefactors are only typical ones. On 919 calculated states, most of them outside that fit, it misses the free energy's thermal part by 12% on average (about 13-fold in a rate at 280 °C), and by far more with bulky ligands, so it's shifted to match a like calculated state where there is one. For a bulky precursor that is bonded or reacting on an insulator's layer, that shift instead comes from fits of ours to how tightly its structure is held, made on about 4,000 calculated states. With each face left out in turn, they miss those states' thermal part by 5% on average (about threefold in a rate at 250 °C). They're less sure in the most crowded states, and at a top that is no saddle. Every site is taken to cover 0.2 nm², to match the calculated one, to ignore its neighbours and to trap each molecule that strikes it while it's empty. Desorption follows from that by detailed balance. “At once” marks a constant over kT/h, about 10¹³ s⁻¹, where this theory fails and no spread is given. A reaction's rate is how fast an unreacted site is converted for good, if that were its only reaction. A product can fall back until its by-product leaves, or until a further step uses it up, which is assumed to take a second. Only the time that a site spends unreacted is counted, so a rate can exceed that step's. A reaction with no barrier, whose product lies below the bound molecule, is taken straight from the gas, with no wait as that molecule, so its rate is an upper limit. A layer's group that leaves as a molecule counts as lost only once it's in the gas. An H atom that splits off an arriving molecule on a metal is assumed not to return. The rate includes the wait for a molecule, so it can't exceed the collisions, and methods that all reach that limit may still differ on the barrier. Tunnelling, other conformers and a weakly bound molecule's free gliding are left out, so the spread isn't the whole error. These are single steps on an ideal face, and not rates of growth.", "celsius": [150, 250, 350], "pressures_Pa": {"precursor": 10, "inhibitor": 100, "co-reactant": 100}}, "surfaces": {"TiN(100)": {"is": "bare TiN(100)", "work_function_eV": {"r²SCAN+rVV10": 2.79}}, "Al₂O₃": {"is": "amorphous Al₂O₃ with 7.2 OH per nm²", "note": "This is one patch of 1.1 nm² of one glass, whose sites differ from each other and from other patches'.", "slab's_band_edges_from_the_vacuum_eV": {"r²SCAN+rVV10": {"highest_filled": -6.72, "lowest_empty": -2.14}, "HSE06-D3(BJ)": {"highest_filled": -7.6, "lowest_empty": -1.92}}}}, "precursor_on_the_clean_surfaces": {"TiN(100)": {"cell": "1.16 nm², 104 atoms before the gas, 3×3 k-points and 510 eV", "doubts": ["Some of these results are doubtful; see the notes after them."], "whole_molecule": {"held_by": "1 bond between its Mo and the face's N and 3 bonds between its N and the face's Ti", "shortest_distances_Å": {"its Mo to the face's N": 2.13, "its N to the face's Ti": 2.14}, "its_most_stretched_bond": "Mo–N, by 17%", "bader_charge_of_the_bound_molecule_e": -0.8, "binding_energy_eV": {"r²SCAN+rVV10": -3.27, "rev-vdW-DF2": -2.51, "optB88-vdW": -2.83, "spread": "0.76 eV (23%)"}, "vibrations": "calculated", "desorption": {"log10_prefactor_per_second_at_250_C": 22.4, "log10_rate_constant_per_second": {"r²SCAN+rVV10": [-15.4, -8.1, -3.3], "rev-vdW-DF2": [-6.3, -0.8, 2.9], "optB88-vdW": [-10.1, -3.9, 0.3], "spread": [9.1, 7.3, 6.2]}}}, "fastest_reaction_by_r²SCAN+rVV10_at_250_C": {"equation": "Mo(NMe₂)₄ → C₈H₂₃MoN₄* + H*, by C–H scission, on the face's metal atoms", "doubts": ["Some of these results are doubtful; see the notes after them."], "sort": "scission of one of its C–H bonds on the face's metal atoms", "lengths_at_its_top_Å": {"C–H, parting": 1.37}, "bader_charge_of_the_gas's_atoms_at_its_end_e": -1.11, "barrier_eV": {"r²SCAN+rVV10": 0.31, "rev-vdW-DF2": 0.07, "optB88-vdW": 0.16, "spread": "0.24 eV (77%)"}, "top_eV": {"r²SCAN+rVV10": -2.96, "rev-vdW-DF2": -2.44, "optB88-vdW": -2.67, "spread": "0.52 eV (18%)"}, "reaction_energy_eV": {"r²SCAN+rVV10": -3.65, "rev-vdW-DF2": -3.09, "optB88-vdW": -3.36, "spread": "0.56 eV (15%)"}, "vibrations": "calculated", "log10_prefactor_per_second_at_250_C": 11.7, "notes_on_the_results": {"doubts": ["By r²SCAN+rVV10 at 250 °C its H could return within a second, so its rate holds only if that H is carried off.", "On its path the molecule comes near its periodic image, so the values include that contact."]}}, "log10_rate_of_the_fastest_reaction_per_site_per_second": {"r²SCAN+rVV10": [4.2, 4.1, 4.1], "rev-vdW-DF2": [4.2, 4.1, 4.1], "optB88-vdW": [4.2, 4.1, 4.1], "spread": [0.0, 0.0, 0.0]}, "other_reactions": [{"equation": "Mo(NMe₂)₄ → Mo(NMe₂)₃* + NMe₂*", "doubts": ["Some of these results are doubtful; see the notes after them."], "r²SCAN+rVV10": {"top_eV": -2.33, "reaction_energy_eV": -3.15}, "notes_on_the_results": {"doubts": ["At 250 °C its product mostly falls back.", "One of its bonds parts where no saddle was located, so its saddle is that of another stage.", "On its path the molecule comes near its periodic image, so the values include that contact."]}}], "notes_on_the_results": {"doubts": ["The bound molecule comes within 2.9 Å of its periodic image, so its energy includes that contact."]}}, "Al₂O₃": {"cell": "1.11 nm², 111 atoms before the gas, 1×1 k-points and 540 eV", "doubts": ["Some of these results are doubtful; see the notes after them."], "whole_molecule": {"held_by": "1 bond between its N and the face's Al and 2 hydrogen bonds between its N and the face's H", "shortest_distances_Å": {"its N to the face's Al": 1.99, "its N to the face's H": 2.12}, "its_most_stretched_bond": "Mo–N, by 12%", "bader_charge_of_the_bound_molecule_e": 0.02, "binding_energy_eV": {"r²SCAN+rVV10": -1.5, "rev-vdW-DF2": -1.16, "optB88-vdW": -1.55, "HSE06-D3(BJ)": -1.42, "ωB97M-V": -1.65, "spread": "0.49 eV (33%)"}, "vibrations": "calculated", "desorption": {"log10_prefactor_per_second_at_250_C": 21.9, "log10_rate_constant_per_second": {"r²SCAN+rVV10": [6.1, 9.2, 11.2], "rev-vdW-DF2": [10.1, 12.4, "at once"], "optB88-vdW": [5.5, 8.7, 10.8], "HSE06-D3(BJ)": [7.1, 9.9, 11.8], "ωB97M-V": [4.3, 7.6, 9.9], "spread": [5.8, 4.8, null]}}}, "fastest_reaction_by_r²SCAN+rVV10_at_250_C": {"equation": "O–H* + Mo(NMe₂)₄ → O–Mo(NMe₂)₃* + HNMe₂", "doubts": ["Some of these results are doubtful; see the notes after them."], "sort": "exchange of its NMe₂ with the face's O–H", "lengths_at_its_top_Å": {"O–H, parting": 1.26, "H–N, forming": 1.21, "Mo–O, forming": 2.44}, "barrier_eV": {"r²SCAN+rVV10": 0.35, "rev-vdW-DF2": 0.27, "optB88-vdW": 0.31, "HSE06-D3(BJ)": 0.39, "ωB97M-V": 0.52, "spread": "0.25 eV (71%)"}, "top_eV": {"r²SCAN+rVV10": -1.14, "rev-vdW-DF2": -0.9, "optB88-vdW": -1.23, "HSE06-D3(BJ)": -1.02, "ωB97M-V": -1.13, "spread": "0.33 eV (29%)"}, "reaction_energy_with_the_by_product_in_the_gas_eV": {"r²SCAN+rVV10": -0.84, "rev-vdW-DF2": -0.61, "optB88-vdW": -0.89, "HSE06-D3(BJ)": -0.81, "ωB97M-V": -0.85, "spread": "0.28 eV (33%)"}, "the_same_with_the_product_settled_to_a_lower_form_which_the_rates_do_not_use_eV": {"r²SCAN+rVV10": -1.86, "rev-vdW-DF2": -1.27, "optB88-vdW": -1.61, "HSE06-D3(BJ)": -1.78, "ωB97M-V": -1.92, "spread": "0.65 eV (35%)"}, "desorption_barrier_of_the_by_product_eV": {"r²SCAN+rVV10": 0.77, "rev-vdW-DF2": 0.44, "optB88-vdW": 0.55, "HSE06-D3(BJ)": 0.57, "spread": "0.33 eV (43%)"}, "vibrations": "calculated", "log10_prefactor_per_second_at_250_C": 12.6, "notes_on_the_results": {"doubts": ["Another proposed path, which might be lower, came to nothing in DFT.", "The total spin changes on its way, and that crossing wasn't calculated."]}}, "log10_rate_of_the_fastest_reaction_per_site_per_second": {"r²SCAN+rVV10": [4.2, 4.1, 3.8], "rev-vdW-DF2": [4.2, 3.5, 2.2], "optB88-vdW": [4.2, 4.1, 4.0], "HSE06-D3(BJ)": [4.2, 4.1, 3.2], "ωB97M-V": [4.2, 4.1, 3.8], "spread": [0.0, 0.6, 1.8]}, "other_reactions": [{"equation": "Mo(NMe₂)₄ → Mo(NMe₂)₃* + NMe₂*, with one of the face's OH pulled off it and onto the Mo in the product's settled form, so that the unit has no bond to the face", "doubts": ["Some of these results are doubtful; see the notes after them."], "r²SCAN+rVV10": {"top_eV": -0.01, "reaction_energy_eV": -0.67}, "notes_on_the_results": {"doubts": ["At 250 °C its product mostly falls back.", "One of its bonds parts where no saddle was located, so its saddle is that of another stage.", "Its product is a neutral MoC₆H₁₉N₃O with no bond to the face, which could desorb. That wasn't calculated, so its rate isn't that of anything's staying, and leaves out any escape before that product falls back.", "On its path the molecule comes near its periodic image, so the values include that contact.", "Its reaction energy is that of a lower form of the product, to which no way was calculated."]}}], "notes_on_the_results": {"doubts": ["D3's coefficients for Mo switch near these structures, by a step of about 0.13 eV for each such atom, so HSE06-D3(BJ)'s values are less sure.", "The single point of the bound molecule has a force of 0.38 eV/Å, where the run that made its structure had 0.02."]}}}, "inhibitor_on_the_clean_surfaces": {"TiN(100)": {"cell": "1.16 nm², 104 atoms before the gas, 3×3 k-points and 510 eV", "whole_molecule": {"held_by": "1 bond between its N and the face's Ti", "shortest_distances_Å": {"its N to the face's Ti": 2.53}, "its_most_stretched_bond": "Si–N, by 3%", "bader_charge_of_the_bound_molecule_e": -0.07, "binding_energy_eV": {"r²SCAN+rVV10": -1.21, "rev-vdW-DF2": -0.98, "optB88-vdW": -1.16, "spread": "0.23 eV (19%)"}, "vibrations": "calculated", "desorption": {"log10_prefactor_per_second_at_250_C": 19.3, "log10_rate_constant_per_second": {"r²SCAN+rVV10": [6.1, 8.7, 10.4], "rev-vdW-DF2": [8.9, 10.9, 12.2], "optB88-vdW": [6.8, 9.2, 10.8], "spread": [2.8, 2.2, 1.8]}}}, "fastest_reaction_by_r²SCAN+rVV10_at_250_C": {"equation": "SiMe₃(NMe₂) → C₅H₁₄NSi* + H*, by C–H scission, on the face's metal atoms", "doubts": ["Some of these results are doubtful; see the notes after them."], "sort": "scission of one of its C–H bonds on the face's metal atoms", "lengths_at_its_top_Å": {"C–H, parting": 1.67}, "bader_charge_of_the_gas's_atoms_at_its_end_e": -1.1, "barrier_eV": {"r²SCAN+rVV10": 1.55, "rev-vdW-DF2": 1.55, "optB88-vdW": 1.56, "spread": "0.01 eV (1%)"}, "top_eV": {"r²SCAN+rVV10": 0.33, "rev-vdW-DF2": 0.57, "optB88-vdW": 0.41, "spread": "0.24 eV (73%)"}, "vibrations": "calculated", "log10_prefactor_per_second_at_250_C": 12.3, "notes_on_the_results": {"doubts": ["By r²SCAN+rVV10 at 250 °C its H could return within a second, so its rate holds only if that H is carried off."]}}, "log10_rate_of_the_fastest_reaction_per_site_per_second": {"r²SCAN+rVV10": [-4.5, -4.0], "rev-vdW-DF2": [-7.8, -6.7, -5.9], "optB88-vdW": [-5.9, -4.6]}, "other_reactions": [{"equation": "SiMe₃(NMe₂) → C₅H₁₄NSi* + H*, by C–H scission, with the H going to the face's N", "r²SCAN+rVV10": {"top_eV": -0.11}, "notes_on_the_results": {"doubts": ["At 250 °C its product mostly falls back."]}}, {"equation": "SiMe₃(NMe₂) → SiMe₃* + NMe₂*", "r²SCAN+rVV10": {"top_eV": 0.04}, "notes_on_the_results": {"doubts": ["At 250 °C its product mostly falls back."]}}]}, "Al₂O₃": {"cell": "1.11 nm², 111 atoms before the gas, 1×1 k-points and 540 eV", "whole_molecule": {"held_by": "1 bond between its N and the face's Al", "shortest_distances_Å": {"its N to the face's Al": 2.11}, "its_most_stretched_bond": "Si–N, by 6%", "bader_charge_of_the_bound_molecule_e": 0.01, "binding_energy_eV": {"r²SCAN+rVV10": -1.18, "rev-vdW-DF2": -1.04, "optB88-vdW": -1.27, "HSE06-D3(BJ)": -1.15, "ωB97M-V": -1.3, "spread": "0.26 eV (22%)"}, "vibrations": "calculated", "desorption": {"log10_prefactor_per_second_at_250_C": 20.1, "log10_rate_constant_per_second": {"r²SCAN+rVV10": [7.9, 10.2, 11.8], "rev-vdW-DF2": [9.6, 11.6, 12.9], "optB88-vdW": [6.8, 9.4, 11.1], "HSE06-D3(BJ)": [8.2, 10.5, 12.0], "ωB97M-V": [6.4, 9.1, 10.8], "spread": [3.2, 2.5, 2.1]}}}, "fastest_reaction_by_r²SCAN+rVV10_at_250_C": {"equation": "O–H* + SiMe₃(NMe₂) → O–SiMe₃* + HNMe₂", "doubts": ["Some of these results are doubtful; see the notes after them."], "sort": "exchange of its NMe₂ with the face's O–H", "lengths_at_its_top_Å": {"O–H, parting": 1.99, "H–N, forming": 1.04, "Si–O, forming": 2.71}, "barrier_eV": {"r²SCAN+rVV10": 0.79, "rev-vdW-DF2": 0.74, "optB88-vdW": 0.76, "HSE06-D3(BJ)": 0.78, "ωB97M-V": 0.87, "spread": "0.13 eV (16%)"}, "top_eV": {"r²SCAN+rVV10": -0.39, "rev-vdW-DF2": -0.3, "optB88-vdW": -0.51, "HSE06-D3(BJ)": -0.37, "ωB97M-V": -0.43, "spread": "0.21 eV (54%)"}, "reaction_energy_with_the_by_product_in_the_gas_eV": {"r²SCAN+rVV10": -1.04, "rev-vdW-DF2": -0.95, "optB88-vdW": -1.1, "HSE06-D3(BJ)": -1.12, "ωB97M-V": -1.07, "spread": "0.17 eV (16%)"}, "desorption_barrier_of_the_by_product_eV": {"r²SCAN+rVV10": 0.86, "rev-vdW-DF2": 0.82, "optB88-vdW": 0.94, "HSE06-D3(BJ)": 0.86, "ωB97M-V": 0.81, "spread": "0.13 eV (15%)"}, "vibrations": "calculated", "log10_prefactor_per_second_at_250_C": 13.1, "notes_on_the_results": {"doubts": ["Its saddle is very loose, or another motion's."]}}, "log10_rate_of_the_fastest_reaction_per_site_per_second": {"r²SCAN+rVV10": [1.1, 0.5, 0.1], "rev-vdW-DF2": [0.0, -0.4, -0.6], "optB88-vdW": [2.5, 1.6, 1.1], "HSE06-D3(BJ)": [0.8, 0.3, -0.1], "ωB97M-V": [1.5, 0.9, 0.4], "spread": [2.5, 2.0, 1.7]}, "other_reactions": [{"equation": "SiMe₃(NMe₂) → SiMe₃* + NMe₂*", "r²SCAN+rVV10": {"top_eV": 0.2}, "notes_on_the_results": {"doubts": ["At 250 °C its product mostly falls back."]}}]}}, "inhibitor_layers": {"TiN(100)": {"form": "a layer of SiC₅H₁₄N from SiMe₃(NMe₂), held by C–Ti and N–Ti bonds (SiMe₃(NMe₂) → SiC₅H₁₄N* + ½ H₂)", "doubts": ["Some of these results are doubtful; see the notes after them."], "molecules_in_the_cell": 4, "molecules_per_nm2": 2.2, "height_Å": 5.5, "bonds_to_the_face": {"C–Ti": {"for_each_molecule": 1.0, "mean_Å": 2.22}, "N–Ti": {"for_each_molecule": 1.0, "mean_Å": 2.41}}, "share_of_the_face_hidden_from_above": 0.92, "widest_opening_from_above_Å": 1.5, "widest_opening_with_one_missing_Å": 5.3, "energy_of_adding_the_first_eV": {"r²SCAN+rVV10": -0.99, "rev-vdW-DF2": -0.67, "optB88-vdW": -0.88, "spread": "0.32 eV (32%)"}, "notes_on_the_results": {"doubts": ["By r²SCAN+rVV10 this form wouldn't be taken up in 100 s at 100 Pa and then stay for a second, between 100 and 300 °C, so the layer may not form.", "The program warned of the cell with 1 molecule (density in vacuum).", "The program warned of the cell with 2 molecules (density in vacuum).", "The program warned of the cell with 3 molecules (density in vacuum).", "The program warned of the cell with 4 molecules (density in vacuum).", "The program warned of the cell with 5 molecules (density in vacuum).", "The program warned of the layer with a hole (density in vacuum)."]}}, "Al₂O₃": {"form": "a layer of SiC₃H₉ from SiMe₃(NMe₂), held by Si–O bonds, in place of some of the face's H (SiMe₃(NMe₂) + H* → SiC₃H₉* + C₂H₇N)", "molecules_in_the_cell": 3, "molecules_per_nm2": 2.7, "height_Å": 3.8, "bonds_to_the_face": {"Si–O": {"for_each_molecule": 1.0, "mean_Å": 1.63}}, "share_of_the_face_hidden_from_above": 0.8, "widest_opening_from_above_Å": 3.7, "widest_opening_with_one_missing_Å": 4.5, "face's_protons_left_in_the_cell": {"O–H": 5}, "energy_of_adding_the_first_eV": {"r²SCAN+rVV10": -1.11, "rev-vdW-DF2": -0.98, "optB88-vdW": -1.13, "HSE06-D3(BJ)": -1.21, "ωB97M-V": -1.12, "spread": "0.23 eV (21%)"}, "loss_by_heat": {"equation": "C₃H₉OSi* + H* → C₃H₁₀OSi", "top_eV": {"r²SCAN+rVV10": 0.56, "rev-vdW-DF2": 0.49, "optB88-vdW": 0.5, "HSE06-D3(BJ)": 0.61, "ωB97M-V": 0.6, "spread": "0.12 eV (21%)"}, "note": "In r²SCAN+rVV10 its top is crossed far faster than this, and the rate is set by the escape of what leaves.", "reaction_energy_with_the_by_product_adsorbed_eV": {"r²SCAN+rVV10": 0.43, "rev-vdW-DF2": 0.39, "optB88-vdW": 0.38, "HSE06-D3(BJ)": 0.45, "ωB97M-V": 0.38, "spread": "0.07 eV (16%)"}, "reaction_energy_with_the_by_product_in_the_gas_eV": {"r²SCAN+rVV10": 1.61, "rev-vdW-DF2": 1.56, "optB88-vdW": 1.82, "HSE06-D3(BJ)": 1.65, "ωB97M-V": 1.65, "spread": "0.26 eV (16%)"}, "vibrations": "calculated", "log10_rate_per_molecule_per_second": {"r²SCAN+rVV10": [0.8, 4.3, 6.6], "rev-vdW-DF2": [1.3, 4.7, 7.0], "optB88-vdW": [-1.7, 2.3, 5.0], "HSE06-D3(BJ)": [0.3, 3.9, 6.3], "ωB97M-V": [0.2, 3.8, 6.3], "spread": [3.0, 2.4, 2.0]}}, "loss_by_H₂": {"equation": "C₃H₉OSi* + H₂ → C₃H₁₀OSi + H*", "top_eV": {"r²SCAN+rVV10": 1.91, "rev-vdW-DF2": 1.88, "optB88-vdW": 1.98, "HSE06-D3(BJ)": 1.87, "ωB97M-V": 2.05, "spread": "0.18 eV (9%)"}, "reaction_energy_with_the_by_product_in_the_gas_eV": {"r²SCAN+rVV10": 2.01, "rev-vdW-DF2": 1.84, "optB88-vdW": 2.13, "HSE06-D3(BJ)": 1.99, "ωB97M-V": 2.03, "spread": "0.29 eV (14%)"}, "vibrations": "calculated", "log10_rate_per_molecule_per_second": {"r²SCAN+rVV10": [-19.6, -15.1, -12.1], "rev-vdW-DF2": [-19.2, -14.9, -11.9], "optB88-vdW": [-20.4, -15.8, -12.7], "HSE06-D3(BJ)": [-19.1, -14.8, -11.8], "ωB97M-V": [-21.3, -16.5, -13.3], "spread": [2.2, 1.7, 1.5]}}}}, "precursor_on_a_full_layer": {"TiN(100)": "It wasn't calculated, since this layer isn't shown to stay at any of these temperatures, by any of the methods.", "Al₂O₃": {"note": "These take the layer as given, though r²SCAN+rVV10 doesn't show it to stay at 150 or 250 or 350 °C.", "cell": "1.11 nm², with 147 atoms in the slab and its layer, 1×1 k-points and a cutoff of 540 eV", "doubts": ["Some of these results are doubtful; see the notes after them."], "not_searched": ["The clean face's reaction Mo(NMe₂)₄ → Mo(NMe₂)₃* + NMe₂*, with one of the face's OH pulled off it and onto the Mo in the product's settled form, so that the unit has no bond to the face wasn't searched here."], "whole_molecule": {"held_by": "no bond or hydrogen bond, going by distances", "shortest_distances_Å": {"its H to an inhibitor's H": 2.27}, "height_of_its_Mo_above_the_undisturbed_layer's_highest_heavy_atom_Å": 2.4, "bader_charge_of_the_bound_molecule_e": 0.0, "binding_energy_eV": {"r²SCAN+rVV10": -0.66, "rev-vdW-DF2": -0.6, "optB88-vdW": -0.94, "HSE06-D3(BJ)": -0.75, "spread": "0.34 eV (52%)"}, "vibrations": "estimated", "desorption": {"log10_rate_constant_per_second": {"r²SCAN+rVV10": [12.1, "at once", "at once"], "rev-vdW-DF2": [12.8, "at once", "at once"], "optB88-vdW": [8.7, 10.6, 11.9], "HSE06-D3(BJ)": [11.0, 12.5, "at once"], "spread": [4.1, null, null]}}}, "fastest_reaction_by_r²SCAN+rVV10_at_250_C": {"equation": "O–[C₃H₉Si]* + Mo(NMe₂)₄ → O–Mo(NMe₂)₃* + [C₃H₉Si]NMe₂, where the inhibitor's group is in square brackets", "sort": "an attack across the Si–O bond that anchors the inhibitor", "lengths_at_its_top_Å": {"Si–O, parting": 1.73, "Si–N, forming": 2.26, "Mo–O, forming": 2.71}, "barrier_eV": {"r²SCAN+rVV10": 2.19, "rev-vdW-DF2": 2.42, "optB88-vdW": 2.36, "HSE06-D3(BJ)": 2.52, "spread": "0.33 eV (15%)"}, "top_eV": {"r²SCAN+rVV10": 1.53, "rev-vdW-DF2": 1.82, "optB88-vdW": 1.42, "HSE06-D3(BJ)": 1.76, "spread": "0.40 eV (26%)"}, "reaction_energy_with_the_by_product_in_the_gas_eV": {"r²SCAN+rVV10": 0.38, "rev-vdW-DF2": 0.46, "optB88-vdW": 0.31, "HSE06-D3(BJ)": 0.36, "spread": "0.15 eV (39%)"}, "desorption_barrier_of_the_by_product_eV": "The products lie under 0.1 eV higher apart than where the path ended, which may be a strained state.", "vibrations": "estimated", "log10_prefactor_per_second_at_250_C": 9.0}, "log10_rate_of_the_fastest_reaction_per_site_per_second": {"r²SCAN+rVV10": [-25.3, -21.6, -19.0], "rev-vdW-DF2": [-28.8, -24.4, -21.4], "optB88-vdW": [-24.0, -20.5, -18.1], "HSE06-D3(BJ)": [-28.1, -23.9, -20.7], "spread": [4.8, 3.9, 3.3]}, "other_reactions": [{"equation": "O–H* + Mo(NMe₂)₄ → O–Mo(NMe₂)₃* + HNMe₂", "doubts": ["Some of these results are doubtful; see the notes after them."], "r²SCAN+rVV10": {"top_eV": 1.68, "reaction_energy_with_the_by_product_in_the_gas_eV": 1.81}, "notes_on_the_results": {"doubts": ["Other bonds changed too, or an inhibitor was pushed up, and the energies include that."]}}], "notes_on_the_results": {"doubts": ["D3's coefficients for Mo switch near these structures, by a step of about 0.12 eV for each such atom, so HSE06-D3(BJ)'s values are less sure."]}}}, "precursor_on_a_layer_with_one_molecule_missing": {"TiN(100)": "It wasn't calculated, since this layer isn't shown to stay at any of these temperatures, by any of the methods."}, "comparison": {"about": "These are calculated steps on ideal slabs, and no forecast of whether or where a film grows, even where the methods agree. A rule that we built on such steps called 22 of 50 published cases of selective deposition rightly (44%), where always saying “no selectivity” gets 25. What follows comes from the same states as the rates above. The precursor's uptake is how often an empty site gains it for at least a second. Where the bound molecule stays that long, every collision is assumed to count, less any that a calculated saddle before that state turns back. Otherwise it's the collisions times the chance of its likeliest reaction that leaves its central atom there. It has a range where a product can fall back or carry that atom off, or where the whole molecule, if it ignored its neighbours, would fill most sites but leaves within a second, as the further step that uses that state up takes a second or no time. Where r²SCAN+rVV10 has a by-product leave within that second, its calculated exit is the further step, and gives no range. By our own criterion the inhibitor stays where a lone molecule takes the layer's form within 100 s at 100 Pa, and then can't return to the gas within a second. A form that loses an H to a metal, or an acidic one to a bare metallic nitride's N or a metal's adsorbed O (whose hop to the metal is assumed), stays instead unless it's over 0.2 eV uphill in free energy, with that H adsorbed or gone as H₂ at 0.1 Pa, and always where we lack the H's energy. The layer is then taken to be complete, unless heat removes one of its molecules, or takes one over the top of a scission on a metal (other than a β hydrogen's), within a second, which may only thin it, and the precursor then has no rate. Nor has it where a form that wouldn't last crosses such a top, or loses one of two fragments other than H, sooner than it returns to the gas. Otherwise, where no form stays the surface is taken to be clean, though a few molecules may still break there, and where only another form does, whose layer wasn't calculated, the precursor has no rate. A layer is full by our own cut-off on what a further molecule gains, and a missing molecule's site is as it was before the inhibitor came. Further bonds, cross-links and reactions of a molecule's leftover ligands are left out, and only a few sorts of loss were searched. A form that has given off a by-product is assumed not to return, though on a hydroxylated oxide it might, by taking a neighbouring OH's proton.", "the_inhibitor's_fate": {"TiN(100)": {"r²SCAN+rVV10": ["reacts too slowly to stay", "reacts too slowly to stay", "reacts too slowly to stay"], "rev-vdW-DF2": ["reacts too slowly to stay", "reacts too slowly to stay", "reacts too slowly to stay"], "optB88-vdW": ["reacts too slowly to stay", "reacts too slowly to stay", "reacts too slowly to stay"]}, "Al₂O₃": {"r²SCAN+rVV10": ["thins or decomposes", "thins or decomposes", "thins or decomposes"], "rev-vdW-DF2": ["thins or decomposes", "thins or decomposes", "thins or decomposes"], "optB88-vdW": ["stays", "thins or decomposes", "thins or decomposes"], "HSE06-D3(BJ)": ["thins or decomposes", "thins or decomposes", "thins or decomposes"], "ωB97M-V": ["thins or decomposes", "thins or decomposes", "thins or decomposes"]}}, "log10_of_the_precursor's_uptake_on_TiN(100)_over_that_on_Al₂O₃": {"without the inhibitor": {"r²SCAN+rVV10": [0.0, 0.0, 0.3], "rev-vdW-DF2": [0.0, 0.6, 1.9], "optB88-vdW": [0.0, 0.0, 0.1], "spread": [0.0, 0.6, 1.8]}}, "at_250_C": {"the inhibitor": "By r²SCAN+rVV10, on TiN(100) the inhibitor reacts too slowly to stay, and on Al₂O₃ it thins or decomposes. On TiN(100) the inhibitor would react in about 10^4.5 s, so a longer dose or a slightly lower barrier would leave some of it. On Al₂O₃ heat removes a better-held molecule of the layer in about 10^-4 s (C₃H₉OSi* + H* → C₃H₁₀OSi, +1.6 eV). What that leaves can differ from the calculated gap.", "without the inhibitor": "By r²SCAN+rVV10, on TiN(100) the precursor binds by 3.3 eV and stays, and is assumed to be taken up at every collision, which is an upper limit, as any barrier on its way in is left out. On Al₂O₃ the precursor is taken up by reacting (O–H* + Mo(NMe₂)₄ → O–Mo(NMe₂)₃* + HNMe₂), at about 10^4 s⁻¹. Its calculated uptake is within tenfold on the two by all 3 methods. It's over 1 s⁻¹ on both by all 3 methods."}}, "run_times": {"about": "Measured hours of all the calculations that this pair draws on, most of which other records share. A card is a GPU.", "programs": ["dft", "dft", "PET-MAD-S 1.6.0", "simple-dftd3 1.7"], "r²SCAN+rVV10": {"core_hours": 1224.1}, "rev-vdW-DF2": {"core_hours": 97.11}, "optB88-vdW": {"core_hours": 107.52}, "HSE06-D3(BJ)": {"core_hours": 121.46, "card_hours": 0.21}, "ωB97M-V": {"core_hours": 21.58, "card_hours": 0.28}, "searches, and other runs": {"core_hours": 635.56, "card_hours": 0.3}}}